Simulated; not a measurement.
{"formula": "Rb3GdV2O8", "space_group": "P-3m1", "property": "relaxed structure and formation energy", "method": {"name": "r²SCAN", "program": "dft", "known_error": "On oxides and halides in our tests, it missed measured formation enthalpies by 0.07 eV per atom and volumes by 1% on average. Its competing phases and elements may have used any of our builds. Put on one zero, their energies agreed within 0.13 meV per atom in nine of ten, but about one magnetic run in fifty ended in another state."}, "notes": ["A learned potential took the relaxation's first steps, and DFT finished it. No distortion of lower symmetry was looked for, except any that an order of spins or orbitals brings, so the crystal may be unstable against one.", "The hull is built from a list of measured and predicted phases of these elements, in the same method. Most of those were relaxed by a learned potential and then loosely by DFT, which in a few left the potential's cell as it was.", "In our tests the cohesive energies of 22 transition metals missed by 0.4 eV per atom on average, and a compound carries its elements' errors in proportion.", "A label such as Rb1 counts that element's sites, in the structure's order.", "The formation energy is relative to bcc Rb, ferromagnetic hcp Gd, bcc V and O₂ molecules.", "Our list of phases has no other structure of this formula, so none was compared.", "In a wide-gap oxide of Ti, V, Nb, Ta, Mo or W, the gap in r²SCAN is typically 0 to 15% below the measured edge of absorption, by our tests.", "r²SCAN can choose the wrong magnetic order, or give one to a crystal that really has none."], "caution": "Some of these results are doubtful; see the notes after them.", "values": {"formation_energy_eV_per_atom": -2.769, "energy_above_hull_meV_per_atom": 0, "cohesive_energy_eV_per_atom": 5.51, "band_gap_eV": 3.78, "gap_is_direct": false, "least_direct_gap_eV": 3.85, "density_g_per_cm3": 4.3, "volume_Å3_per_atom": 17.74, "magnetic_order": "ferromagnetic", "kind_of_order_is_decided_in_this_method": false, "net_moment_μB_per_formula_unit": 7.0, "dimensions_of_bonding": 3, "is_polar": false, "nearest_neighbours_Å": {"V–O": 1.65, "Gd–O": 2.29, "Rb–O": 2.72}, "neighbours": {"Rb1": "12 O (6 at 3.18 and 6 at 3.50 Å)", "Rb2": "10 O (1 at 2.72, 6 at 3.03 and 3 at 3.33 Å)", "Gd": "6 O at 2.29 Å [GdO₆ octahedron]", "V": "4 O (1 at 1.65 and 3 at 1.74 Å) [VO₄ tetrahedron]", "O1": "1 V at 1.65 Å and 4 Rb (1 at 2.72 and 3 at 3.50 Å)", "O2": "1 V at 1.74 Å, 1 Gd at 2.29 Å and 4 Rb (2 at 3.03, 1 at 3.18 and 1 at 3.33 Å)"}, "shortest_distances_of_other_pairs_Å": {"Rb–V": 3.49, "Rb–Gd": 3.82, "Gd–V": 3.99}, "lowest_mixture_of_other_formulas": [{"formula": "Rb4V2O7", "space_group": "C2/m", "share_of_atoms": 0.696, "formation_energy_eV_per_atom": -2.46, "structure_is_by_analogy": true}, {"formula": "GdVO4", "space_group": "I4_1/amd", "share_of_atoms": 0.214, "formation_energy_eV_per_atom": -3.251, "structure_is_from": "the Materials Project"}, {"formula": "Gd2O3", "space_group": "Ia-3", "share_of_atoms": 0.089, "formation_energy_eV_per_atom": -3.722, "structure_is_from": "the Materials Project"}], "energy_above_that_mixture_meV_per_atom": -27}, "structure": {"cell": {"a": 6.038, "c": 7.866}, "sites": [["Rb", "1a", 0, 0, 0], ["Rb", "2d", "1/3", "2/3", 0.303], ["Gd", "1b", 0, 0, 0.5], ["V", "2d", "1/3", "2/3", 0.7473], ["O", "2d", "1/3", "2/3", 0.9568], ["O", "6i", 0.1771, 0.8229, 0.6721]], "relaxed_in": "r²SCAN", "before_relaxation": {"source": "a calculated one, made by putting other elements into a structure from the Materials Project or the Crystallography Open Database and relaxing it with the learned potential PET-OMat", "space_group": "P-3m1", "cell": {"a": 6.126, "c": 7.995}, "sites": [["Rb", "1a", 0, 0, 0], ["Rb", "2d", "1/3", "2/3", 0.2986], ["Gd", "1b", 0, 0, 0.5], ["V", "2d", "1/3", "2/3", 0.7445], ["O", "2d", "1/3", "2/3", 0.9551], ["O", "6i", 0.1761, 0.8239, 0.6697]]}}, "notes_on_the_results": {"notes": ["Another state ties with parallel spins, which are shown by convention.", "The lowest orders that were compared lie within 1 meV per magnetic atom of each other, so in this method the crystal would order only below about 10 K, if at all, unless other pairs of spins couple more strongly.", "Through its 6 O, Gd shares corners with 6 V. Through its 4 O, V shares corners with 3 Gd. That count leaves out Rb.", "The relaxed crystal is itself among the listed phases, one built by analogy with a form of Rb₃YV₂O₈.", "The magnetic order is undecided, since the lowest states are too close to rank with confidence.", "The gap depends on the order: in r²SCAN and on the same k-points, another state, with opposed spins and no net moment, has a gap that is 0.05 eV wider.", "The band gap is indirect, from M to Γ. Both edges of the gap belong to the majority spin. The least direct gap within one spin lies at Γ."]}, "run_times": {"relaxation_and_ground_state": ["r²SCAN single point, 5 runs (spin-polarised): from 10 s (14 atoms, 36 k-points, light settings) to 32 s (28 atoms, 32 k-points, light settings) on 4 vCPUs (Intel Xeon), summing to 1.7 min.", "r²SCAN single point, 3 runs (28 atoms, spin-polarised): from 9 s (18 k-points, light settings) to 36 s (72 k-points) on 16 vCPUs (Intel Xeon), summing to 70 s.", "r²SCAN relaxation (14 atoms, 36 k-points, spin-polarised, 6 steps): 9 s on 16 vCPUs (Intel Xeon).", "r²SCAN single point with band energies, 2 runs (14 atoms, 144 k-points, spin-polarised): 9 s (bands at 38 k-points) and 14 s (bands at 9 k-points) on 16 vCPUs (Intel Xeon).", "Together these used 34 vCPU-minutes."]}}